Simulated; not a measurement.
{"formula": "Ag2SiAs2", "space_group": "I-42d", "property": "band gap under pressure", "method": {"name": "r²SCAN, from cells of slightly less and more volume with the shape and atoms relaxed, at 0 K", "program": "dft", "known_error": "In our tests of r²SCAN on nine mostly stiff crystals without moments, the gap's dE/d ln V was on average 1.0 eV from the measured one and its dE/dP 7 meV per GPa, though a soft crystal's error per GPa can be many times that."}, "caution": "Some of these results are doubtful; see the notes after them.", "structure": {"cell": {"a": 6.812, "c": 8.878}, "sites": [["Ag", "8d", 0.4434, 0.25, 0.125], ["Si", "4a", 0, 0, 0], ["As", "8d", 0.8255, 0.25, 0.125]], "relaxed_in": "r²SCAN", "starting_structure": "a guess, made by putting other elements into another crystal's structure, and relaxing or resizing it with learned potentials"}, "values": {"gap_slope_with_pressure_meV_per_GPa": null, "gap_slope_with_log_volume_eV": null, "least_direct_gap_slope_with_log_volume_eV": null, "hydrostatic_bulk_modulus_GPa": 77.7}, "ground_state": {"method": "r²SCAN", "program": "dft", "energy_above_hull_meV_per_atom": 56, "band_gap_eV": 0.35, "magnetic_order": "none"}, "notes_on_the_results": {"notes": ["With 1% less and more volume (steps of 0.01 in ln V), and the shape and atoms relaxed, the pressure changes by +0.80 and −0.76 GPa, which is a bulk modulus of 77.7 GPa. Each 1% of volume changes a by 0.35% and c by 0.29%.", "The r²SCAN gap changes by −33 meV when squeezed and by +24 meV when stretched. Those make no single slope. The squeezed side alone gives a dE/d ln V of 3.31 eV and the stretched side 2.38, and neither counts as a result.", "The least direct gap changes by −35 meV when squeezed and by −1 meV when stretched. Those make no single slope. The squeezed side alone gives a dE/d ln V of 3.54 eV and the stretched side −0.09, and neither counts as a result.", "The remaining notes are on the crystal's structure and ground state.", "In r²SCAN, a gap as narrow as this crystal's is often half the real one, or less."]}, "run_times": {"this_property": ["r²SCAN relaxation in a fixed cell, 5 runs (10 atoms, 192 k-points): from 8 s (1 step) to 14 s (4 steps) on 16 vCPUs (AMD EPYC), summing to 52 s.", "r²SCAN single point with band energies, 3 runs (10 atoms, 5×5×5 k-mesh, bands at 38 k-points): 14 to 16 s each on 4 vCPUs (AMD EPYC), summing to 46 s.", "Together these used 17 vCPU-minutes."]}}